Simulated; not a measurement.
{"formula": "Sr2Cu6As3", "space_group": "P-62m", "property": "electric field gradients and quadrupole couplings", "method": {"name": "r²SCAN", "program": "dft", "known_error": "In our tests on 74 crystals, 83 quadrupole couplings of various elements lay typically 10% from the measured ones, and within 25% four times in five, though small ones can be far off."}, "notes": ["The gradients are for atoms at rest. Vzz is the tensor's principal value of largest size. A coupling is the size of eQVzz/h, for the isotope's tabulated quadrupole moment Q (Stone, IAEA, INDC(NDS)-0833, 2021). A site's number counts its element's sites in the structure's order."], "caution": "Some of these results are doubtful; see the notes after them.", "values": {"sites": {"Sr": {"Vzz_1e21_V_per_m2": -0.35, "asymmetry": 0.0, "isotope": "87Sr", "quadrupole_coupling_size_MHz": 2.57, "highest_NQR_line_MHz": 0.428}, "Cu1": {"Vzz_1e21_V_per_m2": 4.97, "asymmetry": 0.94, "Vzz_axis": "at right angles to c", "isotope": "63Cu", "quadrupole_coupling_size_MHz": 26.4, "highest_NQR_line_MHz": 15.1}, "Cu2": {"Vzz_1e21_V_per_m2": -3.7, "asymmetry": 0.19, "Vzz_axis": "at right angles to c (towards a neighbouring As)", "isotope": "63Cu", "quadrupole_coupling_size_MHz": 19.7, "highest_NQR_line_MHz": 9.89}, "As": {"Vzz_1e21_V_per_m2": 5.55, "asymmetry": 0.2, "isotope": "75As", "quadrupole_coupling_size_MHz": 41.8, "highest_NQR_line_MHz": 21.0}}}, "structure": {"cell": {"a": 7.666, "c": 4.159}, "sites": [["Sr", "2c", "1/3", "2/3", 0], ["Cu", "3f", 0.1894, 0, 0], ["Cu", "3g", 0.7955, 0, 0.5], ["As", "3g", 0.3588, 0, 0.5]], "relaxed_in": "r²SCAN", "starting_structure": "a calculated one from the Alexandria database"}, "ground_state": {"method": "r²SCAN", "program": "dft", "energy_above_hull_meV_per_atom": 74, "magnetic_order": "none"}, "notes_on_the_results": {"notes": ["By Löwdin's projections, Cu1's d orbitals hold 9.80 electrons, and dxy + dx²−y² − (dxz + dyz)/2 − dz² is −0.02, with z along the axis of Vzz; Cu2's d orbitals hold 9.78 electrons, and dxy + dx²−y² − (dxz + dyz)/2 − dz² is +0.10, with z along the axis of Vzz. These counts move charge from anions to cations, so they compare only between sites with like neighbours, and to about 0.03 electron. A positive imbalance makes Vzz more positive, but uneven p orbitals, which aren't counted, often outweigh it.", "At Sr and As, a coarser mesh of k-points may change the gradient by up to a quarter, or by 0.04 × 10²¹ V/m² where it is small.", "Where the asymmetry is near 1, Vzz's sign and axis say little."]}, "run_times": {"this_property": ["r²SCAN single point with electric field gradients (11 atoms, 1,215 k-points): 35 s on 16 vCPUs (Intel Xeon).", "r²SCAN single point with electric field gradients (11 atoms, 588 k-points): 55 s on 4 vCPUs (Intel Xeon).", "r²SCAN single point (11 atoms, 588 k-points): 71 s on 4 vCPUs (Intel Xeon).", "Together these used 18 vCPU-minutes."]}}